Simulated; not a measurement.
{"material": "amorphous SiO₂/largely crystalline HfO₂ with an oxide layer of 50% Ge and 50% Nb", "family": "dipole layers between amorphous silica and largely crystalline hafnia", "design": {"dopant": "Nb", "codopant": "Ge", "share": 50}, "added_cations_1e14_per_cm2": {"Ge": 3.63, "Nb": 3.63}, "method": "Learned potentials made this structure. NEP89 quenched the two films, and PET-MAD relaxed them, and then, with every mass set to 25 u, melted the middle of the stack at 5000 K, held it at 3200 K for 4.5 ps, cooled it to 1400 K in 9 ps and then to 100 K, and relaxed it. r²SCAN at 500 eV (PAW, Γ point, dipole correction) then relaxed it for up to 12 steps, towards 0.12 eV/Å. Atoms tagged 0 stayed where the potentials put them, and those tagged 2 moved as one body. The undoped stacks' and crystalline oxides' values were calculated beforehand in the DFT code, with the same PAW files. A threshold shift is the vacuum step of a blank, which is the same stack with a layer of HfO₂, less this stack's.", "check_against_measurements": "This method missed its check: for six elements, differences between mean shifts were 0.32 V off, where 0.25 was allowed and predicting no change gives 0.44. That supports a large change's direction, and not its size. The other quantities are unchecked. No measured shift was compared for Ge. No measured shift was compared for Nb.", "limits": "There is no silicon channel, gate metal or fixed charge, and the layer was put at the interface by hand. The potentials have no explicit long-range electrostatics. PET-MAD's energies favour large dipoles more than r²SCAN's do, so it probably exaggerates differences between layers. The slab's free faces can set its gap. The melt's height is fixed by an assumed volume for each oxide, which the added thickness mostly repeats.", "note": "This is one small glass. Its step scatters from glass to glass by 0.6 to 1.2 V, depending on the layer, so only the mean of many is a prediction. A state's shares are as the DFT code divides it among the atoms, and another division would give other shares.", "zero_of_the_shifts": "The blank only adds HfO₂ to HfO₂, which should shift nothing, yet its vacuum step lies 0.26 ± 0.05 V from that of the stack with no layer, for an unknown cause. So the zero of these shifts is unsure by about that much, and those from the blank were mostly more negative than the measured ones. This layer's mean shift is negative from the blank and positive from the stack with no layer, so the calculation doesn't show which way it moves a threshold.", "threshold_shift_of_all_cells_V": {"mean": -0.135, "standard_error": 0.064, "cells": 125, "mean_from_the_stack_with_no_layer": 0.124}, "r2SCAN": {"vacuum_step_hafnia_less_silica_eV": -1.409, "slab_gap_eV": 3.412, "highest_filled_state_shares": {"O": 0.95, "Si": 0.0, "Hf": 0.05, "Nb": 0.0, "Ge": 0.0}, "lowest_empty_state_shares": {"O": 0.32, "Si": 0.02, "Hf": 0.02, "Nb": 0.63, "Ge": 0.01}, "threshold_shift_V": -0.594, "largest_force_left_eV_per_angstrom": 0.094, "dopants": {"Ge": {"effective_coordination_number": 4.3, "oxygen_bond_angstrom": 1.786, "share_of_its_oxygens_on_Si": 0.28, "share_of_its_oxygens_on_Hf": 0.67}, "Nb": {"effective_coordination_number": 4.84, "oxygen_bond_angstrom": 1.924, "share_of_its_oxygens_on_Si": 0.5, "share_of_its_oxygens_on_Hf": 0.33}}, "Si_O_Si_bridges": 39, "oxygens_on_one_Si": 18, "O_O_bonds": 0}, "structure_from_the_learned_potentials": {"cell_angstrom": [10.5, 10.5, 30.0], "elements": "O O Si O Si Si Si O O O O Si O O O O O O O Si O Si O Si O Si Si O O Si O Si O O O O O Si O O Si O Si Si O O Si O O O O Si Si O O O Si O Si O O O O O O O O Si O Si Si O Hf O O Hf O Hf O O Hf O Hf O O O O O Hf Hf O O Hf O O O O Hf O O Hf O O O O O O O Hf Hf O O O O Hf O Hf O Hf Hf O O Hf Hf Hf O O Hf O O Hf O Hf O O O O Hf O Hf O O O O O O O O O Nb O Ge Nb O O Ge O O O Nb O Ge O O Nb O O O O Ge", "tags": "01110001101101101001010101101101101111000100010111111011000110001001110122111111122221211221121121211211112212212122222112221121222221112211212111111111111111111111111111", "positions_angstrom": [[1.367, 3.552, 9.176], [2.693, 1.936, 10.8], [6.72, 5.07, 9.741], [3.557, 6.469, 12.568], [2.68, 0.043, 7.381], [1.785, 3.06, 7.68], [7.221, 2.867, 6.065], [3.906, 0.019, 12.522], [8.976, 9.877, 11.158], [1.906, 1.447, 7.613], [6.19, 10.334, 11.25], [4.544, 9.29, 15.649], [5.672, 4.278, 8.768], [9.852, 6.85, 14.242], [0.028, 8.975, 15.904], [3.459, 10.0, 8.727], [1.979, 1.686, 13.532], [0.466, 3.497, 6.754], [2.461, 7.602, 8.706], [0.913, 2.199, 14.625], [6.526, 1.433, 5.663], [9.601, 6.894, 12.646], [8.234, 2.994, 7.417], [7.61, 10.482, 10.502], [9.153, 5.465, 6.687], [3.338, 6.895, 14.149], [3.067, 7.987, 17.784], [6.089, 9.77, 6.897], [7.854, 1.55, 10.268], [7.906, 2.677, 11.402], [8.081, 5.749, 9.005], [0.011, 9.329, 11.028], [7.63, 1.372, 15.471], [5.876, 3.805, 6.278], [4.22, 6.866, 17.711], [0.056, 7.868, 11.762], [5.681, 5.975, 10.682], [2.247, 3.493, 10.591], [10.291, 7.312, 8.0], [7.688, 7.738, 7.475], [4.943, 3.433, 7.588], [5.002, 0.307, 15.446], [8.811, 6.591, 7.808], [9.366, 3.856, 6.534], [3.839, 0.305, 6.233], [4.042, 8.592, 10.85], [5.399, 0.698, 6.63], [3.565, 4.452, 10.784], [1.291, 3.97, 11.77], [3.92, 8.386, 14.442], [5.82, 8.566, 12.904], [10.386, 3.955, 12.526], [7.189, 8.078, 13.585], [5.242, 8.067, 8.687], [7.358, 4.041, 10.802], [10.243, 1.082, 14.903], [3.756, 8.474, 9.259], [8.5, 3.417, 5.145], [6.584, 8.789, 8.065], [5.368, 4.71, 12.938], [4.2, 5.802, 14.993], [1.533, 9.385, 7.084], [3.312, 3.668, 7.378], [7.314, 9.8, 9.114], [3.349, 9.171, 16.742], [0.505, 9.265, 9.477], [5.182, 1.82, 7.82], [4.971, 9.487, 11.868], [9.428, 2.812, 11.914], [4.516, 5.412, 11.718], [1.046, 8.33, 8.263], [1.054, 10.278, 11.808], [8.317, 9.673, 23.321], [4.819, 0.609, 24.848], [6.257, 5.419, 16.734], [9.971, 2.955, 20.79], [4.712, 9.308, 21.254], [1.027, 5.477, 18.867], [8.486, 10.392, 17.335], [4.613, 3.588, 18.852], [5.923, 1.58, 16.753], [10.064, 5.541, 23.039], [1.313, 4.422, 23.325], [3.067, 0.285, 23.036], [3.065, 5.533, 23.03], [1.287, 9.475, 21.098], [10.067, 0.29, 23.028], [3.031, 5.591, 19.766], [6.541, 8.228, 20.683], [6.567, 7.009, 24.421], [1.315, 0.607, 24.849], [2.563, 1.2, 19.932], [4.449, 0.148, 19.738], [1.312, 3.049, 24.799], [10.277, 1.267, 19.823], [8.349, 4.249, 21.256], [4.812, 3.051, 24.803], [2.405, 1.881, 17.699], [3.065, 3.007, 22.843], [1.604, 7.298, 17.711], [6.474, 2.993, 20.415], [8.314, 5.861, 24.855], [1.343, 0.259, 17.905], [1.297, 3.911, 21.192], [9.702, 6.612, 19.153], [6.904, 1.818, 18.523], [10.066, 8.264, 22.842], [6.566, 8.262, 22.838], [5.033, 5.555, 19.015], [10.067, 7.011, 24.427], [4.816, 5.86, 24.844], [1.17, 6.858, 20.67], [10.067, 3.014, 22.841], [5.711, 3.082, 15.356], [3.067, 7.006, 24.418], [3.066, 8.258, 22.834], [10.068, 1.757, 24.423], [6.568, 0.29, 23.031], [6.567, 1.755, 24.426], [3.211, 3.325, 20.483], [8.096, 1.801, 20.771], [8.317, 0.608, 24.849], [1.316, 9.672, 23.32], [3.066, 1.756, 24.427], [9.973, 8.016, 20.688], [4.904, 4.271, 21.214], [8.316, 8.303, 24.794], [3.078, 7.52, 20.874], [4.815, 8.301, 24.792], [8.318, 3.049, 24.796], [4.816, 4.418, 23.324], [6.567, 5.537, 23.033], [8.316, 4.424, 23.326], [6.374, 9.869, 19.396], [8.282, 9.465, 21.124], [8.032, 9.229, 14.39], [1.318, 8.301, 24.793], [4.818, 9.672, 23.32], [4.908, 1.734, 20.766], [8.277, 0.29, 19.407], [1.318, 5.86, 24.85], [1.904, 3.528, 18.701], [6.561, 3.011, 22.845], [6.742, 7.266, 18.764], [6.785, 6.838, 14.61], [5.925, 8.649, 16.278], [0.318, 5.421, 16.867], [7.036, 2.091, 12.674], [0.186, 3.558, 14.072], [0.271, 6.972, 15.901], [6.975, 4.735, 19.285], [7.241, 2.594, 14.312], [6.945, 7.186, 16.902], [1.854, 6.868, 14.79], [4.28, 1.068, 17.856], [8.484, 5.477, 19.866], [10.018, 9.394, 19.258], [3.185, 8.774, 19.25], [7.733, 4.256, 14.325], [9.172, 10.193, 15.648], [8.154, 6.891, 20.992], [2.415, 0.814, 12.113], [1.764, 2.457, 15.957], [9.723, 5.371, 12.181], [5.935, 5.064, 14.76], [8.082, 7.417, 12.417], [5.005, 6.854, 20.656], [8.717, 7.249, 16.619], [9.806, 4.245, 19.273], [0.998, 10.494, 19.616]]}, "structure_after_r2SCAN": {"cell_angstrom": [10.5, 10.5, 30.0], "elements": "O O Si O Si Si Si O O O O Si O O O O O O O Si O Si O Si O Si Si O O Si O Si O O O O O Si O O Si O Si Si O O Si O O O O Si Si O O O Si O Si O O O O O O O O Si O Si Si O Hf O O Hf O Hf O O Hf O Hf O O O O O Hf Hf O O Hf O O O O Hf O O Hf O O O O O O O Hf Hf O O O O Hf O Hf O Hf Hf O O Hf Hf Hf O O Hf O O Hf O Hf O O O O Hf O Hf O O O O O O O O O Nb O Ge Nb O O Ge O O O Nb O Ge O O Nb O O O O Ge", "tags": "01110001101101101001010101101101101111000100010111111011000110001001110122111111122221211221121121211211112212212122222112221121222221112211212111111111111111111111111111", "positions_angstrom": [[1.367, 3.552, 9.176], [2.569, 1.914, 10.827], [6.695, 5.092, 9.743], [3.404, 6.403, 12.49], [2.68, 0.043, 7.381], [1.785, 3.06, 7.68], [7.221, 2.867, 6.065], [3.875, 0.074, 12.493], [8.974, 9.953, 11.142], [1.906, 1.447, 7.613], [6.185, 10.291, 11.275], [4.262, 9.221, 15.54], [5.672, 4.278, 8.768], [9.644, 6.901, 14.162], [-0.21, 8.969, 15.913], [3.459, 10.0, 8.727], [1.848, 1.636, 13.552], [0.466, 3.497, 6.754], [2.461, 7.602, 8.706], [0.745, 2.184, 14.596], [6.526, 1.433, 5.663], [9.442, 6.886, 12.566], [8.234, 2.994, 7.417], [7.579, 10.496, 10.5], [9.153, 5.465, 6.687], [3.114, 6.83, 14.066], [2.714, 8.006, 17.682], [6.089, 9.77, 6.897], [7.743, 1.566, 10.212], [7.894, 2.69, 11.335], [8.081, 5.749, 9.005], [-0.028, 9.317, 11.013], [7.481, 1.364, 15.407], [5.876, 3.805, 6.278], [3.842, 6.855, 17.67], [-0.083, 7.83, 11.679], [5.62, 5.981, 10.666], [2.204, 3.482, 10.601], [10.291, 7.312, 8.0], [7.688, 7.738, 7.475], [4.943, 3.433, 7.588], [4.788, 0.223, 15.341], [8.811, 6.591, 7.808], [9.366, 3.856, 6.534], [3.839, 0.305, 6.233], [4.008, 8.6, 10.85], [5.399, 0.698, 6.63], [3.55, 4.393, 10.729], [1.272, 4.038, 11.769], [3.646, 8.348, 14.31], [5.676, 8.563, 12.949], [10.323, 3.956, 12.436], [7.054, 8.031, 13.567], [5.242, 8.067, 8.687], [7.322, 4.074, 10.813], [10.091, 1.065, 14.917], [3.756, 8.474, 9.259], [8.5, 3.417, 5.145], [6.584, 8.789, 8.065], [5.259, 4.674, 12.899], [4.017, 5.781, 14.93], [1.533, 9.385, 7.084], [3.312, 3.668, 7.378], [7.314, 9.8, 9.114], [3.032, 9.14, 16.6], [0.505, 9.265, 9.477], [5.182, 1.82, 7.82], [4.917, 9.503, 11.875], [9.455, 2.812, 11.709], [4.438, 5.39, 11.676], [1.046, 8.33, 8.263], [1.056, 10.162, 11.848], [7.855, 9.712, 23.228], [4.357, 0.648, 24.755], [6.01, 5.407, 16.692], [9.542, 2.999, 20.682], [4.264, 9.341, 21.156], [0.554, 5.505, 18.816], [8.047, 10.337, 17.253], [3.832, 3.569, 18.64], [5.721, 1.451, 16.646], [9.602, 5.58, 22.947], [0.85, 4.461, 23.232], [2.605, 0.324, 22.944], [2.603, 5.572, 22.937], [0.888, 9.543, 20.988], [9.605, 0.329, 22.936], [2.534, 5.637, 19.711], [6.097, 8.237, 20.586], [6.104, 7.048, 24.329], [0.852, 0.646, 24.756], [2.2, 1.286, 19.891], [4.076, 0.19, 19.619], [0.85, 3.088, 24.706], [9.871, 1.302, 19.75], [7.89, 4.267, 21.181], [4.349, 3.09, 24.71], [2.178, 2.088, 17.675], [2.602, 3.046, 22.75], [1.244, 7.323, 17.62], [6.114, 2.984, 20.44], [7.852, 5.9, 24.762], [1.066, 0.437, 17.821], [0.815, 3.994, 21.145], [9.252, 6.653, 19.1], [6.573, 1.855, 18.48], [9.603, 8.303, 22.749], [6.103, 8.301, 22.746], [4.488, 5.477, 18.966], [9.604, 7.05, 24.334], [4.354, 5.898, 24.751], [0.725, 6.933, 20.613], [9.605, 3.053, 22.748], [5.543, 3.017, 15.293], [2.604, 7.045, 24.325], [2.604, 8.298, 22.741], [9.605, 1.796, 24.33], [6.105, 0.329, 22.938], [6.105, 1.794, 24.334], [2.689, 3.331, 20.456], [7.717, 1.798, 20.758], [7.855, 0.647, 24.756], [0.854, 9.712, 23.228], [2.604, 1.795, 24.334], [9.538, 8.072, 20.593], [4.426, 4.281, 21.069], [7.853, 8.342, 24.702], [2.633, 7.599, 20.776], [4.353, 8.34, 24.699], [7.856, 3.088, 24.704], [4.353, 4.457, 23.231], [6.105, 5.576, 22.94], [7.854, 4.464, 23.234], [5.972, 9.886, 19.307], [7.858, 9.486, 21.02], [7.876, 9.201, 14.371], [0.856, 8.34, 24.7], [4.355, 9.711, 23.228], [4.556, 1.746, 20.676], [7.888, 0.314, 19.338], [0.856, 5.899, 24.758], [1.278, 3.539, 18.724], [6.099, 3.05, 22.753], [6.478, 7.313, 18.704], [6.631, 6.782, 14.56], [5.604, 8.55, 16.204], [-0.012, 5.407, 16.803], [7.092, 2.11, 12.646], [0.009, 3.51, 13.98], [0.025, 6.965, 15.841], [6.446, 4.743, 19.275], [7.145, 2.621, 14.286], [6.708, 7.163, 16.858], [1.636, 6.776, 14.726], [4.009, 1.075, 17.741], [7.986, 5.527, 19.793], [9.645, 9.444, 19.143], [2.788, 8.824, 19.127], [7.596, 4.277, 14.381], [8.952, 10.193, 15.633], [7.708, 6.908, 20.961], [2.336, 0.789, 12.14], [1.583, 2.575, 15.903], [9.608, 5.357, 12.132], [5.742, 5.017, 14.743], [7.924, 7.423, 12.342], [4.553, 6.89, 20.521], [8.483, 7.24, 16.55], [9.275, 4.296, 19.186], [0.62, 10.563, 19.482]]}, "run_times": ["melt and quench of 2 cells with the learned potential PET-MAD, 64 runs (170 atoms): 2,487 to 5,472 s each on 4 vCPUs (AMD EPYC, Intel Xeon).", "r²SCAN relaxation, 128 runs (170 atoms): 121 to 1,749 s each on 16 vCPUs (AMD EPYC, Intel Xeon).", "HSE06 single point, 4 runs (170 atoms): 461 to 986 s each on 16 vCPUs (AMD EPYC, Intel Xeon)."]}